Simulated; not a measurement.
{"formula": "HfRh", "space_group": "Pm-3m", "property": "sound speeds, the Debye temperature, and rough estimates of the thermal conductivity", "method": {"name": "Christoffel's equation for sound, starting from the crystal as relaxed in r²SCAN+D3", "program": "dft", "in_general": "The elastic constants, from strained cells in the ground state's own method, give the speeds and the Debye temperature. Cahill's model gives the conductivity of a glass, and Slack's formula a rough one for the crystal, with no scattering calculated and the anharmonicity guessed from Poisson's ratio. In our test on 51 measured crystals, with r²SCAN's elastic constants, Slack's was typically off by a factor of 2.6, either way. The ground state's own program gives the stresses. Our own scripts fit the elastic constants to them, and apply the published formulas."}, "caution": "Some of these results are doubtful; see the notes after them.", "structure": {"cell": {"a": 3.24}, "sites": [["Hf", "1a", 0, 0, 0], ["Rh", "1b", 0.5, 0.5, 0.5]], "relaxed_in": "r²SCAN+D3", "starting_structure": "a measured one from the Crystallography Open Database"}, "values": {"longitudinal_sound_speed_of_a_polycrystal_in_km/s": null, "shear_sound_speed_of_a_polycrystal_in_km/s": null, "Debye_mean_of_the_sound_speeds_in_km/s": null, "highest_sound_speed_in_any_direction_in_km/s": null, "lowest_sound_speed_in_any_direction_in_km/s": null, "acoustic_impedance_of_a_polycrystal_in_MRayl": null, "Debye_temperature_from_the_elastic_constants_in_K": null, "least_lattice_thermal_conductivity_at_300_K_by_Cahill's_model_in_W/(m_K)": null, "lattice_thermal_conductivity_at_300_K_by_Slack's_formula_in_W/(m_K)": null}, "notes_on_the_results": {"notes": ["Sound, from the elastic constants by the DFT code's r²SCAN+D3: there are no speeds to give.", "Elastic constants in GPa (atoms relaxed under strains of about 2%): C₁₁ = 197, C₁₂ = 194, C₄₄ = 59.3.", "Hill's mean would give a bulk modulus of 195 GPa and a shear modulus of 19.6 GPa. Those may be far off, and don't count as results, since a strain in the proportions ε₁ = ε₂ = −0.5, ε₃ = 1 costs too little to tell whether the crystal is mechanically stable."]}, "run_times": {"this_calculation": ["r²SCAN+D3 relaxation in a fixed cell for the elastic constants, 2 runs (2 atoms, 25×25×25 k-mesh, 1 step): 11 to 13 s each on 16 vCPUs (AMD EPYC)."]}}